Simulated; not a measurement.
{"formula": "Zn4Te3Se", "space_group": "P-43m", "property": "vacancy", "of": {"defect": "Se vacancy", "charge": 0}, "method": {"name": "r²SCAN+rVV10 supercell, relaxed in a fixed cell", "program": "dft", "known_error": "In 25 pure metals the vacancy's energy was 0.3 eV from the measured one on average and up to 1.1 eV off, and five vacancies other than O's in compounds with a gap were 0.2 to 1.1 eV too low; no alloy or metallic compound was checked, and of magnetic compounds only two oxides, whose O vacancies were 0.3 and 0.9 eV too high."}, "notes": ["It is in a supercell of 64 atoms that repeats every 11.9 Å.", "In the compound the chemical potential of Se is at most its element's, and wherever it is lower, the vacancy costs less by as much.", "Only the neutral defect was calculated, though in a crystal with a gap a charged one may cost less.", "The values leave out spin–orbit coupling.", "The remaining notes are on the crystal's structure and ground state.", "The gap in r²SCAN+rVV10 is typically 20 to 30% too narrow, by our tests.", "With spin–orbit coupling a gap in r²SCAN+rVV10 is usually too narrow, so it needn't be nearer the real one than the gap without."], "values": {"formation_energy_with_its_atom_put_in_its_element_eV": 3.91, "the_same_with_no_atom_moved_eV": 4.6, "element_as": "trigonal Se (space group P3_121)", "change_of_net_moment_muB": 0.0}, "structure": {"cell": {"a": 5.974}, "sites": [["Zn", "4e", 0.2406, 0.2406, 0.2406], ["Te", "3c", 0, 0.5, 0.5], ["Se", "1a", 0, 0, 0]], "relaxed_in": "r²SCAN+rVV10", "starting_structure": "an ordered model of a disordered alloy, made by putting other elements into a structure from the Materials Project or the Crystallography Open Database and relaxing it with the learned potential PET-OMat"}, "ground_state": {"method": "r²SCAN+rVV10", "program": "dft", "energy_above_hull_meV_per_atom": 18, "magnetic_order": "none"}, "notes_on_the_results": {"notes": ["Relaxing moves the nearest atoms: 4 Zn by between 0.66 Å inwards and 0.66 Å outwards. The only distance that shortens by 0.4 Å or more, to under 3.6 Å, is Zn–Zn, from 4.07 to 2.52 Å.", "The crystal's gap in r²SCAN+rVV10 is 1.58 eV, and the vacancy leaves no level deep in it, and no free electrons or holes. Its filled levels lie in the valence band or near it, so any electrons that it frees lie that low, which doesn't rule out a deep donor.", "A learned potential (PET-OMat) gave DFT its first guess. It also pushed the atoms around this vacancy to look for other minima, and the lowest that it reached in that way led DFT to the form that counts. Such a search can miss a still lower one. Also relaxed: the same site from its first guess, 0.42 eV higher (its largest move is Zn's 0.37 Å)."]}, "run_times": {"this_property": ["The learned potential PET-OMat, relaxations of a supercell with a vacancy (63 atoms, 1 defect position): 33 s on 16 vCPUs (AMD EPYC).", "r²SCAN+rVV10 relaxation in a fixed cell, 4 runs (4 k-points): from 25 s (63 atoms, 5 steps) to 32 s (63 atoms, 6 steps) on 16 vCPUs (AMD EPYC), summing to 1.9 min.", "r²SCAN+rVV10 single point, 7 runs (63 atoms): from 22 s (4 k-points, spin-polarised) to 68 s (3×3×3 k-mesh) on 16 vCPUs (AMD EPYC), summing to 3.7 min.", "r²SCAN+rVV10 single point, 2 runs: 10 s (8 atoms, 6×6×6 k-mesh) and 23 s (63 atoms, 4 k-points) on 4 vCPUs (AMD EPYC).", "Together these used 1.7 vCPU-hours.", "Its runs, timed or not, include those on the perfect crystal, but not any shared ones behind its element's energy."]}}